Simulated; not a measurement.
{"formula": "Sr11In3Al4", "space_group": "Fm-3m", "property": "vacancy", "of": {"defect": "Sr vacancy", "site": ["Sr", "4a", 0, 0, 0], "charge": 0}, "method": {"name": "r²SCAN supercell, relaxed in a fixed cell", "program": "dft", "known_error": "In 25 pure metals the vacancy's energy was 0.3 eV from the measured one on average and up to 1.1 eV off; no alloy or metallic compound was checked, and of magnetic compounds only two oxides, whose O vacancies were 0.3 and 0.9 eV too high."}, "notes": ["It is in an antiferromagnetic supercell of 72 atoms that repeats every 12.4 Å.", "In the compound the chemical potential of Sr is at most its element's, and wherever it is lower, the vacancy costs less by as much.", "An element's sites are numbered in the order in which the structure lists them."], "caution": "The crystal's structure or ground state is in some doubt; see the notes after the results.", "values": {"formation_energy_with_its_atom_put_in_its_element_eV": 0.25, "the_same_with_no_atom_moved_eV": 0.37, "element_as": "fcc Sr (space group Fm-3m, ferromagnetic in r²SCAN, unlike the real metal; the moments lower that metal by about 8 meV per Sr atom)", "change_of_net_moment_muB": 0.5}, "structure": {"cell": {"a": 17.556}, "sites": [["Sr", "4a", 0, 0, 0], ["Sr", "4b", 0.5, 0.5, 0.5], ["Sr", "32f", 0.3689, 0.3689, 0.3689], ["Sr", "48h", 0, 0.1687, 0.1687], ["In", "24e", 0.2808, 0, 0], ["Al", "32f", 0.1952, 0.1952, 0.1952]], "relaxed_in": "r²SCAN", "starting_structure": "a calculated one from the Materials Project"}, "ground_state": {"method": "r²SCAN", "program": "dft", "energy_above_hull_meV_per_atom": 4, "magnetic_order": "antiferromagnetic"}, "notes_on_the_results": {"notes": ["Of the sites that DFT relaxed, the cheapest is Sr1.", "Relaxing moves the nearest atoms: 12 Sr by 0.08 Å inwards on average; 6 In by 0.05 Å outwards.", "A learned potential (PET-OMat) gave DFT its first guesses, and found no other low minimum by pushing the atoms around this vacancy. Also relaxed: Sr2, 0.69 eV higher (its largest move is In's 0.25 Å). That comparison is only on the relaxation's coarser k-points. Further sites were relaxed only with that potential, which puts Sr4, another Sr4 and Sr3 higher, though it can misrank them.", "The remaining notes are on the crystal's structure and ground state.", "DFT often gives a metal weak moments that the real one lacks, so this one's may not be real."]}, "run_times": {"this_property": ["The learned potential PET-OMat, relaxations of a supercell with a vacancy (71 atoms, 5 defect positions): 41 s on 16 vCPUs (Intel Xeon).", "r²SCAN relaxation in a fixed cell, 3 runs (8 k-points, spin-polarised, 4 steps): from 89 s (72 atoms) to 2.9 min (71 atoms) on 16 vCPUs (Intel Xeon), summing to 6.7 min.", "r²SCAN single point, 5 runs (spin-polarised): from 65 s (72 atoms, 8 k-points) to 4.3 min (71 atoms, 64 k-points) on 16 vCPUs (Intel Xeon), summing to 11 min.", "Together these used 5.0 vCPU-hours.", "Its runs, timed or not, include those on the perfect crystal, but not any shared ones behind its element's energy."]}}